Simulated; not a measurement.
{"formula": "Y3C2", "space_group": "P-3m1", "property": "one free layer's structure and bands, and the energy to peel it off the crystal", "method": {"name": "r²SCAN+rVV10", "program": "dft", "known_error": "In our tests its exfoliation energies lay within the wide scatter of measurements for three crystals and 35% under the one measurement for a fourth, and of gapless layers only graphene has been compared, whose work function it put 0.3 eV too low."}, "notes": ["Those differ slightly, which adds to the error of any difference between the runs, and can by itself fail a check.", "The layer's values leave out spin–orbit coupling.", "The layer was relaxed with about 14 Å of vacuum between its images, keeping its symmetry, and wasn't tested for distortions or unstable vibrations. Its cell is converged to about 0.3% by its stress, with any steps made between relaxations in fixed cells.", "The space group and the ground state are the bulk crystal's, as are the sizes of the errors in the later notes, though their warnings about the method hold for the layer too."], "caution": "Some of these results are doubtful; see the notes after them.", "values": {"exfoliation_energy_meV_per_Å2": 88.7, "exfoliation_energy_meV_per_atom": 202, "layer_band_gap_eV": 0.0, "layer_states_at_fermi_level_per_eV_per_atom": 0.56, "layer_work_function_eV": 3.81, "layer_magnetic_order": "none", "layer_thickness_between_outermost_nuclei_Å": 5.43, "layer_strain_when_freed_percent": 0.0, "layer_spacing_in_the_crystal_Å": 9.23, "shortest_contact_between_layers_Å": 4.31}, "structure": {"free_layer": {"layer_group_in_its_standard_setting": "p-3m1", "cell": {"a": 3.624, "b": 3.624, "gamma": 120.0}, "columns": ["element", "x", "y", "height_Å"], "atoms": [["Y", 0.3333, 0.6667, -2.716], ["Y", 0.0, 0.0, 0.0], ["Y", 0.6667, 0.3333, 2.716], ["C", 0.6667, 0.3333, -1.605], ["C", 0.3333, 0.6667, 1.605]], "relaxed_in": "r²SCAN+rVV10"}, "bulk_crystal": {"cell": {"a": 3.624, "c": 9.233}, "sites": [["Y", "1a", 0, 0, 0], ["Y", "2d", "1/3", "2/3", 0.2957], ["C", "2d", "1/3", "2/3", 0.8277]], "relaxed_in": "r²SCAN+rVV10", "starting_structure": "a calculated one from the Alexandria database"}}, "ground_state": {"method": "r²SCAN+rVV10", "program": "dft", "energy_above_hull_meV_per_atom": 13, "magnetic_order": "none"}, "notes_on_the_results": {"notes": ["The shortest contact between the crystal's layers is Y–Y, which may be partly a chemical bond, unlike those in the van der Waals crystals of our tests."]}, "run_times": {"this_property": ["r²SCAN+rVV10 single point, 4 runs (5 atoms, 1,800 k-points): 13 to 28 s each on 4 vCPUs, summing to 88 s.", "r²SCAN+rVV10 single point (5 atoms, 1,800 k-points): 15 s on 16 vCPUs (AMD EPYC).", "r²SCAN+rVV10 single point, 4 runs (5 atoms, 225 k-points, cell with vacuum): from 9 s to 39 s (spin-polarised) on 4 vCPUs (AMD EPYC), summing to 88 s.", "r²SCAN+rVV10 relaxation in a fixed cell, 2 runs (5 atoms, 225 k-points, cell with vacuum): 13 s (4 steps) and 15 s (5 steps) on 16 vCPUs (AMD EPYC).", "r²SCAN+rVV10 single point with band energies (5 atoms, 225 k-points, bands at 115 k-points, cell with vacuum): 7 s on 16 vCPUs (AMD EPYC).", "Together these used 25 vCPU-minutes."]}}